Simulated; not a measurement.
{"formula": "Pt8ZnAl2", "space_group": "C2/m", "property": "Bader charges", "method": {"name": "r²SCAN, with Bader's analysis of the density", "program": "our DFT code", "known_error": "In our tests on over 100 crystals, our DFT code's and VASP's mean charges of an element differed by 0.01 e in the median, and by about 0.3 e at most, in perchlorates, where our DFT code's match a calculation with all the electrons."}, "notes": ["Sites are numbered by element in the order of the structure's list, and are given only where an element's atoms differ by 0.05 e or more.", "A Bader charge is not an oxidation state: in a salt it's usually smaller, and in an alloy it also counts how the atoms share the space.", "Our own script averages the atoms' charges, and gives any maximum of the density on a bond between two like atoms of a non-metal or metalloid to those atoms.", "Electrons between the atoms, as in an electride, count as an atom's unless the density has a maximum there.", "The values leave out spin–orbit coupling."], "values": {"mean_charges_e": {"Pt": -0.65, "Zn": 0.74, "Al": 2.24}, "charges_of_unlike_sites_e": {"Pt1": -0.7, "Pt2": -0.61, "Pt3": -0.87, "Pt4": -0.43}, "mean_basin_volumes_Å3": {"Pt": 18.0, "Zn": 10.4, "Al": 4.6}}, "structure": {"cell": {"a": 13.734, "b": 3.999, "c": 6.225, "beta": 107.13}, "sites": [["Pt", "4i", 0.1007, 0, 0.4684], ["Pt", "4i", 0.1762, 0, 0.934], ["Pt", "4i", 0.3492, 0, 0.7811], ["Pt", "4i", 0.4551, 0, 0.2719], ["Zn", "2a", 0, 0, 0], ["Al", "4i", 0.2779, 0, 0.3462]], "relaxed_in": "r²SCAN", "starting_structure": "a calculated one from the Alexandria database"}, "ground_state": {"method": "r²SCAN", "program": "our DFT code", "energy_above_hull_meV_per_atom": 80, "magnetic_order": "none"}, "run_times": {"this_property": ["Our DFT code, r²SCAN single point with Bader charges (11 atoms, 576 k-points): 29 s on 16 vCPUs (Intel Xeon)."]}}